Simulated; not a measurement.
{"material": "amorphous SiO₂/largely crystalline HfO₂ with an oxide layer of Tm", "family": "dipole layers between amorphous silica and largely crystalline hafnia", "design": {"dopant": "Tm", "codopant": null, "share": 50}, "added_cations_1e14_per_cm2": {"Tm": 7.26}, "method": "Learned potentials made this structure. NEP89 quenched the two films, and PET-MAD relaxed them, and then, with every mass set to 25 u, melted the middle of the stack at 5000 K, held it at 3200 K for 4.5 ps, cooled it to 1400 K in 9 ps and then to 100 K, and relaxed it. r²SCAN in our DFT code at 500 eV (PAW, Γ point, dipole correction) then relaxed it for up to 12 steps, towards 0.12 eV/Å. Atoms tagged 0 stayed where the potentials put them, and those tagged 2 moved as one body. The undoped stacks' and crystalline oxides' values were calculated beforehand in our DFT code, with the same PAW files. A threshold shift is the vacuum step of a blank, which is the same stack with a layer of HfO₂, less this stack's. The learned potential is poor for open 4f shells, so it melted Lu in place of Tm, and only the DFT relaxation tells the two apart. There Tm is trivalent, with its 4f electrons held in the core, so their levels are left out of the gap.", "check_against_measurements": "This method missed its check: for six elements, differences between mean shifts were 0.32 V off, where 0.25 was allowed and predicting no change gives 0.44. That supports a large change's direction, and not its size. The other quantities are unchecked. No measured shift was compared for Tm.", "limits": "There is no silicon channel, gate metal or fixed charge, and the layer was put at the interface by hand. The potentials have no explicit long-range electrostatics. PET-MAD's energies favour large dipoles more than r²SCAN's do, so it probably exaggerates differences between layers. The slab's free faces can set its gap. The melt's height is fixed by an assumed volume for each oxide, which the added thickness mostly repeats.", "note": "This is one small glass. Its step scatters from glass to glass by 0.6 to 1.2 V, depending on the layer, so only the mean of many is a prediction. A state's shares are as our DFT code divides it among the atoms, and another division would give other shares.", "caution": "Some of these results are doubtful; see the notes after them.", "zero_of_the_shifts": "The blank only adds HfO₂ to HfO₂, which should shift nothing, yet its vacuum step lies 0.26 ± 0.05 V from that of the stack with no layer, for an unknown cause. So the zero of these shifts is unsure by about that much, and those from the blank were mostly more negative than the measured ones.", "threshold_shift_of_all_cells_V": {"mean": -0.266, "standard_error": 0.083, "cells": 126, "mean_from_the_stack_with_no_layer": -0.01}, "r2SCAN": {"vacuum_step_hafnia_less_silica_eV": -0.697, "slab_gap_eV": 4.285, "highest_filled_state_shares": {"O": 0.95, "Si": 0.0, "Hf": 0.05, "Tm": 0.0}, "lowest_empty_state_shares": {"O": 0.39, "Si": 0.0, "Hf": 0.58, "Tm": 0.02}, "threshold_shift_V": -0.279, "largest_force_left_eV_per_angstrom": 0.13, "dopants": {"Tm": {"effective_coordination_number": 5.56, "oxygen_bond_angstrom": 2.225, "share_of_its_oxygens_on_Si": 0.36, "share_of_its_oxygens_on_Hf": 0.81}}, "Si_O_Si_bridges": 42, "oxygens_on_one_Si": 12, "O_O_bonds": 0}, "structure_from_the_learned_potentials": {"cell_angstrom": [10.5, 10.5, 29.0], "elements": "O O O O O O Si O Si Si Si O O O O O Si Si Si O O O O O O Si Si Si O O O Si O O O O Si O O O O Si O O O O Si Si O O Si Si O O Si O O O O O Si Si Si Si O O O Si O O O Si O O Hf O O Hf O Hf O O O Hf O Hf O O O O Hf O Hf Hf Hf Hf O O O O O O Hf O O O Hf O Hf O O O O Hf O O Hf Hf O O O Hf O O Hf O Hf O O O Hf Hf O O O Hf Hf O O O O Hf O O O Tm O Tm Tm O O Tm O O Tm O Tm O O O Tm Tm O O", "tags": "10111001101101000101001001100010000101111001000010001111001111100101010121112212222122111221211121121122211112112222121221122112211122122111222111111111111111111111", "positions_angstrom": [[7.907, 2.65, 9.751], [5.072, 6.774, 6.351], [5.626, 3.997, 9.473], [8.837, 5.275, 12.182], [2.317, 8.412, 11.034], [7.881, 7.636, 6.014], [1.552, 8.604, 6.356], [3.743, 5.158, 17.927], [4.454, 5.146, 9.536], [4.148, 9.952, 6.189], [6.499, 10.476, 10.843], [5.167, 6.54, 9.972], [2.979, 3.093, 6.258], [3.734, 6.222, 15.41], [3.766, 5.393, 8.081], [9.77, 1.144, 8.446], [4.413, 2.364, 6.49], [5.285, 6.604, 15.306], [8.202, 1.289, 8.849], [3.363, 4.585, 10.566], [1.189, 4.68, 7.84], [5.832, 3.13, 6.182], [10.212, 7.449, 11.292], [2.469, 7.542, 7.221], [9.342, 5.638, 5.292], [1.311, 7.17, 11.023], [2.946, 5.323, 16.495], [9.357, 4.074, 5.739], [6.7, 7.83, 8.205], [0.802, 9.751, 7.22], [1.347, 6.525, 9.535], [0.252, 5.694, 8.701], [4.373, 0.968, 5.641], [9.897, 6.681, 7.7], [2.63, 5.498, 5.758], [7.711, 7.112, 10.519], [3.447, 0.871, 8.643], [6.558, 3.329, 11.904], [0.752, 10.1, 9.938], [5.733, 1.36, 10.359], [1.826, 6.066, 12.083], [7.42, 2.819, 6.461], [1.883, 1.278, 8.459], [3.143, 7.683, 17.99], [0.444, 3.66, 5.651], [4.423, 2.023, 8.078], [1.805, 4.212, 6.383], [0.62, 0.262, 8.459], [1.481, 6.024, 16.802], [3.784, 10.035, 7.781], [9.432, 7.019, 6.16], [6.34, 7.835, 6.628], [1.863, 0.004, 12.442], [9.606, 5.265, 9.798], [6.359, 7.62, 9.788], [2.712, 3.922, 15.748], [8.34, 2.939, 5.053], [7.462, 1.465, 7.395], [5.878, 9.021, 10.483], [3.339, 0.303, 10.191], [2.25, 4.522, 11.764], [9.037, 6.35, 11.032], [2.861, 3.054, 14.376], [3.541, 6.37, 6.806], [8.438, 3.956, 7.137], [7.814, 0.06, 9.83], [2.795, 9.296, 5.483], [6.33, 2.888, 10.404], [5.598, 9.187, 6.064], [5.768, 7.247, 13.941], [0.24, 7.899, 5.617], [2.073, 10.032, 10.946], [7.868, 3.121, 21.928], [1.46, 2.187, 14.272], [1.478, 3.124, 20.088], [6.642, 7.003, 18.892], [7.868, 10.122, 21.929], [4.03, 1.367, 22.426], [9.19, 8.386, 20.328], [1.364, 6.616, 23.521], [7.912, 1.369, 23.886], [10.396, 6.618, 22.127], [10.395, 3.118, 22.129], [8.282, 2.981, 19.637], [2.659, 4.867, 23.897], [1.365, 3.116, 23.521], [9.686, 7.131, 17.984], [4.494, 10.306, 18.055], [9.864, 10.373, 17.882], [7.912, 4.868, 23.884], [6.619, 3.115, 23.515], [4.183, 9.93, 14.861], [9.282, 4.867, 22.413], [4.465, 3.265, 18.987], [6.991, 3.682, 16.861], [10.149, 10.115, 19.78], [0.218, 1.366, 23.942], [5.146, 2.714, 17.127], [1.183, 1.047, 19.815], [5.472, 1.366, 23.947], [9.016, 1.258, 20.352], [8.929, 2.209, 12.93], [1.365, 10.115, 23.522], [0.218, 4.868, 23.943], [2.618, 6.62, 21.94], [3.976, 4.792, 20.338], [9.916, 2.578, 14.649], [9.011, 4.865, 20.298], [5.238, 8.479, 18.316], [10.394, 10.116, 22.13], [8.252, 5.024, 17.729], [3.983, 1.675, 20.233], [5.143, 10.116, 22.134], [6.618, 6.615, 23.515], [2.659, 1.37, 23.898], [5.471, 8.365, 23.946], [2.989, 6.382, 19.641], [9.282, 1.367, 22.414], [2.426, 2.932, 18.438], [2.617, 3.121, 21.938], [7.869, 6.62, 21.928], [8.349, 6.672, 19.749], [7.879, 3.164, 15.152], [2.66, 8.369, 23.895], [4.031, 8.366, 22.424], [7.978, 2.056, 17.76], [1.154, 8.005, 17.399], [5.472, 4.866, 23.946], [7.911, 8.368, 23.883], [1.156, 8.922, 15.769], [4.458, 0.91, 16.226], [8.12, 0.081, 16.69], [0.217, 8.365, 23.943], [5.143, 3.116, 22.134], [1.329, 5.256, 19.643], [6.619, 10.115, 23.516], [9.282, 8.366, 22.413], [6.323, 5.494, 15.927], [6.518, 0.696, 15.485], [1.27, 8.953, 19.255], [5.143, 6.615, 22.132], [4.03, 4.866, 22.425], [2.617, 10.122, 21.939], [8.014, 8.922, 15.465], [4.21, 2.152, 14.513], [6.164, 9.281, 14.238], [6.662, 0.083, 12.472], [9.406, 3.482, 11.312], [2.998, 10.278, 19.697], [2.465, 0.882, 16.482], [3.028, 3.992, 13.081], [6.826, 2.113, 13.578], [7.122, 9.318, 17.926], [4.108, 8.282, 20.201], [10.402, 4.944, 17.851], [6.429, 3.638, 19.194], [2.067, 10.357, 14.51], [10.28, 3.088, 18.975], [5.551, 7.827, 16.422], [9.793, 0.923, 15.594], [7.702, 7.262, 16.797], [0.702, 1.685, 17.351], [0.006, 3.496, 16.331], [0.966, 3.634, 11.416]]}, "structure_after_r2SCAN": {"cell_angstrom": [10.5, 10.5, 29.0], "elements": "O O O O O O Si O Si Si Si O O O O O Si Si Si O O O O O O Si Si Si O O O Si O O O O Si O O O O Si O O O O Si Si O O Si Si O O Si O O O O O Si Si Si Si O O O Si O O O Si O O Hf O O Hf O Hf O O O Hf O Hf O O O O Hf O Hf Hf Hf Hf O O O O O O Hf O O O Hf O Hf O O O O Hf O O Hf Hf O O O Hf O O Hf O Hf O O O Hf Hf O O O Hf Hf O O O O Hf O O O Tm O Tm Tm O O Tm O O Tm O Tm O O O Tm Tm O O", "tags": "10111001101101000101001001100010000101111001000010001111001111100101010121112212222122111221211121121122211112112222121221122112211122122111222111111111111111111111", "positions_angstrom": [[7.92, 2.673, 9.671], [5.072, 6.774, 6.351], [5.556, 3.983, 9.611], [8.885, 5.363, 12.21], [2.361, 8.425, 11.005], [7.881, 7.636, 6.014], [1.552, 8.604, 6.356], [4.749, 5.165, 17.702], [4.388, 5.145, 9.575], [4.148, 9.952, 6.189], [6.575, 10.472, 10.833], [5.144, 6.536, 9.989], [2.979, 3.093, 6.258], [4.761, 6.019, 15.139], [3.766, 5.393, 8.081], [9.77, 1.144, 8.446], [4.413, 2.364, 6.49], [6.26, 6.576, 15.046], [8.202, 1.289, 8.849], [3.202, 4.578, 10.526], [1.189, 4.68, 7.84], [5.832, 3.13, 6.182], [10.249, 7.491, 11.282], [2.469, 7.542, 7.221], [9.342, 5.638, 5.292], [1.345, 7.191, 11.02], [3.92, 5.289, 16.304], [9.357, 4.074, 5.739], [6.7, 7.83, 8.205], [0.802, 9.751, 7.22], [1.348, 6.524, 9.54], [0.252, 5.694, 8.701], [4.373, 0.968, 5.641], [9.897, 6.681, 7.7], [2.63, 5.498, 5.758], [7.731, 7.121, 10.473], [3.447, 0.871, 8.643], [6.97, 3.362, 11.851], [0.775, 10.091, 9.927], [5.786, 1.386, 10.458], [1.889, 6.136, 12.119], [7.42, 2.819, 6.461], [1.883, 1.278, 8.459], [4.127, 7.685, 17.73], [0.444, 3.66, 5.651], [4.423, 2.023, 8.078], [1.805, 4.212, 6.383], [0.62, 0.262, 8.459], [2.483, 6.048, 16.531], [3.784, 10.035, 7.781], [9.432, 7.019, 6.16], [6.34, 7.835, 6.628], [1.935, 0.059, 12.396], [9.638, 5.272, 9.82], [6.344, 7.619, 9.793], [3.532, 3.84, 15.705], [8.34, 2.939, 5.053], [7.462, 1.465, 7.395], [5.892, 9.034, 10.489], [3.375, 0.312, 10.177], [2.345, 4.584, 11.94], [9.057, 6.412, 11.046], [3.6, 3.094, 14.261], [3.541, 6.37, 6.806], [8.438, 3.956, 7.137], [7.809, 0.026, 9.744], [2.795, 9.296, 5.483], [6.41, 2.901, 10.44], [5.598, 9.187, 6.064], [6.626, 7.235, 13.654], [0.24, 7.899, 5.617], [2.105, 10.039, 10.92], [8.928, 3.155, 21.647], [2.296, 2.119, 14.21], [2.411, 3.134, 19.823], [7.642, 7.081, 18.614], [8.927, 10.156, 21.648], [5.089, 1.402, 22.144], [10.221, 8.404, 20.036], [2.424, 6.651, 23.239], [8.972, 1.404, 23.604], [11.456, 6.653, 21.845], [11.455, 3.152, 21.847], [9.292, 3.052, 19.353], [3.719, 4.901, 23.615], [2.424, 3.151, 23.24], [10.675, 7.169, 17.683], [5.449, 10.33, 17.781], [10.756, 10.527, 17.604], [8.971, 4.903, 23.602], [7.679, 3.15, 23.234], [4.918, 10.029, 14.641], [10.341, 4.902, 22.132], [5.469, 3.257, 18.804], [7.924, 3.751, 16.66], [11.096, 10.188, 19.483], [1.278, 1.401, 23.66], [6.087, 2.743, 16.89], [2.134, 1.093, 19.735], [6.532, 1.4, 23.665], [10.009, 1.338, 20.071], [9.322, 2.053, 12.74], [2.425, 10.15, 23.24], [1.277, 4.902, 23.661], [3.678, 6.655, 21.658], [5.048, 4.841, 20.079], [10.668, 2.627, 14.164], [10.082, 4.902, 20.027], [6.194, 8.5, 18.06], [11.454, 10.151, 21.849], [9.206, 5.054, 17.579], [5.089, 1.635, 19.991], [6.202, 10.151, 21.852], [7.678, 6.65, 23.233], [3.719, 1.404, 23.616], [6.531, 8.4, 23.665], [4.0, 6.38, 19.383], [10.342, 1.402, 22.132], [3.471, 2.882, 18.271], [3.676, 3.156, 21.657], [8.929, 6.655, 21.647], [9.349, 6.693, 19.47], [8.636, 3.162, 14.907], [3.719, 8.404, 23.614], [5.091, 8.401, 22.142], [8.957, 2.118, 17.466], [2.118, 8.001, 17.164], [6.531, 4.901, 23.665], [8.971, 8.403, 23.602], [1.95, 8.848, 15.519], [5.24, 0.946, 16.066], [9.02, 0.172, 16.394], [1.277, 8.4, 23.662], [6.202, 3.151, 21.852], [2.348, 5.281, 19.33], [7.678, 10.15, 23.234], [10.342, 8.401, 22.132], [7.38, 5.588, 15.697], [7.267, 0.685, 15.327], [2.219, 9.073, 18.912], [6.203, 6.65, 21.85], [5.089, 4.901, 22.144], [3.676, 10.157, 21.658], [8.894, 9.015, 15.168], [5.015, 2.283, 14.256], [6.905, 9.266, 14.13], [7.007, 0.096, 12.379], [9.357, 3.553, 11.319], [3.942, 10.346, 19.427], [3.274, 0.823, 16.342], [3.437, 4.158, 13.052], [7.298, 2.107, 13.567], [8.075, 9.366, 17.617], [5.108, 8.338, 19.921], [11.346, 4.981, 17.485], [7.432, 3.659, 18.945], [2.764, 10.361, 14.341], [11.284, 3.123, 18.586], [6.457, 7.869, 16.112], [10.649, 0.99, 15.227], [8.685, 7.378, 16.512], [1.476, 1.806, 16.883], [0.715, 3.623, 15.846], [0.983, 3.681, 12.077]]}, "notes_on_the_results": {"known_limit": "Where our DFT code holds a lanthanide's 4f shell in the core, it uses pslibrary's PAW files with an added f projector. That projector was set by agreement with VASP, so a repeat in VASP isn't wholly independent. "}, "run_times": ["melt and quench of 2 cells with the learned potential PET-MAD, 64 runs (164 atoms): 2,026 to 4,630 s each on 4 vCPUs (AMD EPYC, Intel Xeon).", "r²SCAN relaxation in our DFT code, 127 runs (164 atoms): 117 to 1,345 s each on 16 vCPUs (AMD EPYC, Intel Xeon).", "HSE06 single point in our DFT code, 4 runs (164 atoms): 503 to 930 s each on 16 vCPUs (AMD EPYC, Intel Xeon)."]}